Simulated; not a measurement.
{"formula": "Fe3Cr2Si3O12", "space_group": "Cc", "property": "magnetic ground state among collinear orders", "method": {"name": "r²SCAN+U (U = 2.5 eV on Fe and 1 eV on Cr)", "program": "dft", "known_error": "On oxides and halides with a U in our tests, it told rightly whether a magnet has a net moment or is an antiferromagnet in 158 of 184, missed measured ordered moments by 0.3 μB on average, and gave an order to 10 of 11 that really have none. Its competing phases and elements may have used any of our builds. Put on one zero, their energies agreed within 0.13 meV per atom in nine of ten, but about one magnetic run in fifty ended in another state."}, "notes": ["The moments are spins alone, and a site's is that within a sphere whose radius is about 0.4 of its atom's shortest bond.", "A label such as Fe1 counts that element's sites, in the structure's order.", "In our tests on oxides, the gap in r²SCAN with a U missed measured ones by 0.5 eV on average, and was about as often too wide as too narrow.", "With a U, an order of the d orbitals can distort a crystal far more than it really does."], "caution": "Some of these results are doubtful; see the notes after them.", "values": {"magnetic_order": "ferromagnetic", "kind_of_order_is_decided_in_this_method": false, "net_moment_μB_per_formula_unit": 18.0, "magnetisation_T": 1.05, "site_moments_μB": {"Fe1": 3.58, "Fe2": 3.58, "Fe5": 3.58, "Fe6": 3.57, "Fe3": 3.57, "Fe4": 3.58, "Cr1": 2.44, "Cr4": 2.44, "Cr2": 2.44, "Cr3": 2.44, "O14": 0.04, "O15": 0.04, "O24": 0.04, "O5": 0.04, "O6": 0.05, "O23": 0.04, "O11": 0.04, "O18": 0.05, "O4": 0.04, "O1": 0.04, "O3": 0.05, "O2": 0.04, "O9": 0.04, "O20": 0.05, "O21": 0.04, "O8": 0.04, "O12": 0.05, "O17": 0.04, "O13": 0.05, "O16": 0.04, "O22": 0.04, "O7": 0.04, "O19": 0.04, "O10": 0.04}, "list_of_orders": [{"order": "parallel spins", "energy_meV_per_magnetic_atom": 0}, {"order": "spins opposed in none of the Cr2–Fe6 pairs at 3.24 Å, all of the Cr3–Fe2 pairs at 3.25 Å, none of the Cr3–Fe6 pairs at 3.26 Å, none of the Cr2–Fe5 pairs at 3.26 Å and none of the Cr1–Fe1 pairs at 3.27 Å", "energy_meV_per_magnetic_atom": 0.2}, {"order": "spins opposed in none of the Cr2–Fe6 pairs at 3.24 Å, none of the Cr3–Fe2 pairs at 3.25 Å, all of the Cr3–Fe6 pairs at 3.26 Å, none of the Cr2–Fe5 pairs at 3.26 Å and none of the Cr1–Fe1 pairs at 3.27 Å", "energy_meV_per_magnetic_atom": 0.3}, {"order": "spins opposed in all of the Cr2–Fe6 pairs at 3.24 Å, none of the Cr3–Fe2 pairs at 3.25 Å, half of the Cr3–Fe6 pairs at 3.26 Å, half of the Cr2–Fe5 pairs at 3.26 Å and none of the Cr1–Fe1 pairs at 3.27 Å", "energy_meV_per_magnetic_atom": 0.5}, {"order": "Cr opposed to Fe (spins opposed in all of the Cr2–Fe6 pairs at 3.24 Å, all of the Cr3–Fe2 pairs at 3.25 Å, all of the Cr3–Fe6 pairs at 3.26 Å, all of the Cr2–Fe5 pairs at 3.26 Å and all of the Cr1–Fe1 pairs at 3.27 Å)", "energy_meV_per_magnetic_atom": 5.1}]}, "structure": {"cell": {"a": 11.693, "b": 16.554, "c": 10.102, "beta": 125.17}, "sites": [["Fe", "4a", 0, 0.063, 0], ["Fe", "4a", 0.1218, 0.4369, 0.248], ["Fe", "4a", 0.249, 0.1863, 0.0014], ["Fe", "4a", 0.3098, 0.1266, 0.3713], ["Fe", "4a", 0.3114, 0.3739, 0.8751], ["Fe", "4a", 0.3697, 0.1871, 0.7485], ["Cr", "4a", 0.0602, 0.2505, 0.1235], ["Cr", "4a", 0.0608, 0.25, 0.6242], ["Cr", "4a", 0.3117, 0.0005, 0.6241], ["Cr", "4a", 0.3116, 0.4997, 0.6244], ["Si", "4a", 0.0004, 0.4369, 0.4997], ["Si", "4a", 0.0611, 0.3762, 0.8747], ["Si", "4a", 0.062, 0.1242, 0.3754], ["Si", "4a", 0.1227, 0.0633, 0.7479], ["Si", "4a", 0.2504, 0.3124, 0.4995], ["Si", "4a", 0.3719, 0.3131, 0.2473], ["O", "4a", 0.015, 0.1884, 0.9319], ["O", "4a", 0.0439, 0.3545, 0.0204], ["O", "4a", 0.0807, 0.1467, 0.2309], ["O", "4a", 0.1061, 0.3116, 0.316], ["O", "4a", 0.1302, 0.3036, 0.8324], ["O", "4a", 0.166, 0.0614, 0.9335], ["O", "4a", 0.1658, 0.4531, 0.6426], ["O", "4a", 0.1691, 0.4504, 0.9139], ["O", "4a", 0.1743, 0.155, 0.7455], ["O", "4a", 0.1958, 0.0079, 0.2079], ["O", "4a", 0.2252, 0.1049, 0.5223], ["O", "4a", 0.2263, 0.2919, 0.6404], ["O", "4a", 0.2592, 0.2416, 0.2075], ["O", "4a", 0.3088, 0.4034, 0.5072], ["O", "4a", 0.3148, 0.4042, 0.2419], ["O", "4a", 0.3604, 0.2404, 0.5338], ["O", "4a", 0.3962, 0.2935, 0.1064], ["O", "4a", 0.3975, 0.1036, 0.2294], ["O", "4a", 0.4263, 0.0081, 0.5383], ["O", "4a", 0.448, 0.1546, 0.002], ["O", "4a", 0.4548, 0.4505, 0.8352], ["O", "4a", 0.4573, 0.4537, 0.1062], ["O", "4a", 0.4594, 0.0608, 0.8151], ["O", "4a", 0.491, 0.3037, 0.9163]], "relaxed_in": "r²SCAN+U (U = 2.5 eV on Fe and 1 eV on Cr)", "starting_structure": "a calculated one from the Materials Project"}, "ground_state": {"method": "r²SCAN+U", "program": "dft", "energy_above_hull_meV_per_atom": 34}, "notes_on_the_results": {"notes": ["By their coarse meshes of k-points, the list's energies can be several meV off.", "The crystal's structure is within 0.1 Å of space group Ia-3d.", "The crystal's relaxation began in space group Ia-3d with 80 atoms in the primitive cell, and didn't keep that symmetry.", "The magnetic order is undecided, since the lowest states are too close to rank with confidence. One of them has a net moment of 14.0 μB per formula unit, and the values are for another.", "This is the lowest state found from 59 collinear starts. The list's distances and energies, per Fe or Cr atom, are from rougher runs with fewer k-points, on the structure relaxed from parallel spins. With the full k-points, and relaxed only where that promised a gain, the best other state lies 0.2 meV per Fe or Cr atom higher. In the rougher runs, an opposed order at +0.9 meV per Fe or Cr atom has a gap in r²SCAN+U that is 0.07 eV wider than parallel spins'. The list leaves out further states, from +0.4 up.", "The electrons with a U may settle in several states, and this is the lowest that a search found in this cell. The orbitals with a U have less symmetry than the starting structure, and the atoms were free to follow."]}}